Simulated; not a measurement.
{"formula": "PdH2I8", "space_group": "P-1", "property": "electric field gradients and quadrupole couplings", "method": {"name": "r²SCAN+rVV10", "program": "dft", "known_error": "In our tests on 74 crystals, 83 quadrupole couplings of various elements lay typically 10% from the measured ones, and within 25% four times in five, though small ones can be far off."}, "notes": ["The gradients are for atoms at rest. Vzz is the tensor's principal value of largest size. A coupling is the size of eQVzz/h, for the isotope's tabulated quadrupole moment Q (Stone, IAEA, INDC(NDS)-0833, 2021). A site's number counts its element's sites in the structure's order.", "Spin–orbit coupling is left out, which can move the gradients at and beside I. In our tests it moved some heavy elements' by next to nothing, and Bi's in Bi₂Se₃ by over half.", "Our tests had no ²H.", "The remaining notes are on the crystal's structure and ground state.", "In our tests on compounds of Rh, Ir, Pd, Pt or Au with oxygen or a halogen, the gap in r²SCAN+rVV10 was typically 30 to 50% narrower than HSE06's, which may itself be too wide.", "With spin–orbit coupling a gap in r²SCAN+rVV10 is usually too narrow, so it needn't be nearer the real one than the gap without."], "caution": "The crystal's structure or ground state is in some doubt; see the notes after the results.", "structure": {"cell": {"a": 7.764, "b": 7.893, "c": 7.867, "alpha": 86.49, "beta": 65.81, "gamma": 61.33}, "sites": [["Pd", "1a", 0, 0, 0], ["H", "2i", 0.4499, 0.2095, 0.266], ["I", "2i", 0.0343, 0.1335, 0.2754], ["I", "2i", 0.072, 0.2629, 0.8017], ["I", "2i", 0.4504, 0.4179, 0.2788], ["I", "2i", 0.4831, 0.892, 0.238]], "relaxed_in": "r²SCAN+rVV10", "starting_structure": "a calculated one from the Alexandria database"}, "values": {"sites": {"Pd": {"Vzz_1e21_V_per_m2": null}, "H": {"Vzz_1e21_V_per_m2": 1.2, "asymmetry": 0.03, "isotope": "2H", "quadrupole_coupling_size_MHz": 0.083, "highest_NQR_line_MHz": 0.063}, "I1": {"Vzz_1e21_V_per_m2": -70.8, "asymmetry": 0.53, "Vzz_axis": "at 90° to its shortest bond (to Pd)", "isotope": "127I", "quadrupole_coupling_size_MHz": 1178, "highest_NQR_line_MHz": 337}, "I2": {"Vzz_1e21_V_per_m2": -72.0, "asymmetry": 0.39, "Vzz_axis": "at 90° to its shortest bond (to Pd)", "isotope": "127I", "quadrupole_coupling_size_MHz": 1197, "highest_NQR_line_MHz": 349}, "I3": {"Vzz_1e21_V_per_m2": 83.8, "asymmetry": 0.14, "Vzz_axis": "along b (towards a neighbouring H)", "isotope": "127I", "quadrupole_coupling_size_MHz": 1394, "highest_NQR_line_MHz": 417}, "I4": {"Vzz_1e21_V_per_m2": 131, "asymmetry": 0.17, "Vzz_axis": "towards a neighbouring I", "isotope": "127I", "quadrupole_coupling_size_MHz": 2186, "highest_NQR_line_MHz": 652}}}, "ground_state": {"method": "r²SCAN+rVV10", "program": "dft", "energy_above_hull_meV_per_atom": 37, "magnetic_order": "none"}, "notes_on_the_results": {"notes": ["In 10²¹ V/m², Vzz comes out as −13.2 (asymmetry 0.05) at Pd. That isn't given as a value, since it's what is left of large parts that cancel, on which our codes have disagreed.", "By Löwdin's projections, I2's p orbital along the axis of Vzz holds 1.98 electrons, and the two across it 1.53 each on average; I3's p orbital along the axis of Vzz holds 1.26 electrons, and the two across it 1.95 each on average; I4's p orbital along the axis of Vzz holds 1.11 electrons, and the two across it 1.92 each on average. These counts move charge from anions to cations, so they compare only between sites with like neighbours, and to about 0.03 electron. In our tests such counts followed large changes of a gradient, but not always those of about 10%.", "The remaining notes are on the crystal's structure and ground state.", "The crystal's relaxation moved far from the starting structure."]}, "run_times": {"this_property": ["r²SCAN+rVV10 single point with electric field gradients (11 atoms, 120 k-points): 23 s on 16 vCPUs (Intel Xeon).", "r²SCAN+rVV10 single point (11 atoms, 120 k-points): 11 s on 16 vCPUs (AMD EPYC).", "Together these used 9.1 vCPU-minutes."]}}